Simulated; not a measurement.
{"formula": "Ir2SnSb", "space_group": "Pmc2_1", "property": "orbital make-up of the electronic states", "method": {"name": "r²SCAN, with Löwdin's projections of the states", "program": "our DFT code", "known_error": "In our tests on 61 crystals, our DFT code and VASP agreed within 0.05 eV on a centre and 1 point on a share nine times in ten, but another choice of orbitals often changes a share by 10 to 60% of itself, and typically moves a centre by 0.1 eV, or by 0.3 for an early metal's d and 0.7 for a metal's p."}, "notes": ["Our DFT code projects the states on free atoms' orbitals, made orthogonal by Löwdin's method, and our own script averages over energy, so counts and shares are approximate.", "A shell's centre is the mean energy of the middle 80% of its filled states, over all its element's atoms, and its marks are the means around their 10% and 90% points. Its count includes its share of the bonds, so a formally empty shell has one too.", "Energies are from the Fermi level, and states are counted down to −12 eV, or −17 for Sn 5s, Sn 5p, Sb 5s and Sb 5p. A shell may have gaps between its marks, so its centre is a mean and needn't be a level. Weight in a distant band can pull a mark far out, and the centre too.", "Densities of states are of both spins, and are converged to about 5%, except beside narrow peaks and in dips. Those at the Fermi level are averaged over about 0.1 eV, so beside a steep edge they take in its tail.", "The rest of the states lies in shells that aren't named, such as most elements' outer s, or in no orbital, as between the atoms. Most metals' empty p shells aren't projected on, so their neighbours' counts and shares take in part of that weight.", "These states are calculated without spin–orbit coupling, which would split Ir 5d, Sb 5p and Sn 5p."], "values": {"filled_shells": {"Ir 5d": {"electrons_per_atom": 8.2, "centre_eV": -2.84, "lower_mark_eV": -5.3, "upper_mark_eV": -1.0}, "Sn 5s": {"electrons_per_atom": 1.4, "centre_eV": -8.07, "lower_mark_eV": -9.9, "upper_mark_eV": -3.4}, "Sn 5p": {"electrons_per_atom": 2.6, "centre_eV": -3.98, "lower_mark_eV": -7.7, "upper_mark_eV": -1.2}, "Sb 5s": {"electrons_per_atom": 1.6, "centre_eV": -10.37, "lower_mark_eV": -11.9, "upper_mark_eV": -5.1}, "Sb 5p": {"electrons_per_atom": 3.1, "centre_eV": -4.51, "lower_mark_eV": -7.2, "upper_mark_eV": -1.5}}, "states_at_the_fermi_level_per_eV_per_atom": 0.23, "mean_states_per_eV_per_atom_in_ranges_from_the_fermi_level": {"−1.5 to 0 eV": 0.67, "−0.3 to 0 eV": 0.34, "0 to 0.3 eV": 0.17, "0 to 1.5 eV": 0.35}, "shares_at_the_fermi_level_percent": {"Ir 5d": 55, "Sb 5p": 18, "Sn 5p": 13, "Sb 5s": 4, "Sn 5s": 3, "the rest": 7}, "states_at_the_fermi_level_per_eV_per_atom_of_its_element": {"Ir 5d": 0.25, "Sn 5s": 0.028, "Sn 5p": 0.12, "Sb 5s": 0.035, "Sb 5p": 0.17}}, "structure": {"cell": {"a": 3.984, "b": 6.685, "c": 5.72}, "sites": [["Ir", "2a", 0, 0.0327, 0], ["Ir", "2b", 0.5, 0.4657, 0.0075], ["Sn", "2a", 0, 0.34, 0.2966], ["Sb", "2b", 0.5, 0.1662, 0.707]], "relaxed_in": "r²SCAN", "starting_structure": "a calculated one from the Open Quantum Materials Database"}, "ground_state": {"method": "r²SCAN", "program": "our DFT code", "energy_above_hull_meV_per_atom": 21, "magnetic_order": "none"}, "notes_on_the_results": {"notes": ["Within 1.5 eV of the Fermi level the density of states, per eV and atom and averaged over about 0.1 eV, is highest (1.06) at −1.35 eV. Within 1.5 eV of the Fermi level it is lowest (0.16) at +0.25 eV."]}, "run_times": {"this_property": ["Our DFT code, r²SCAN single point with density of states (8 atoms, 324 k-points, 2,040-point k-mesh for the density of states): 46 s on 16 vCPUs (AMD EPYC)."]}}